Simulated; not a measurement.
{"formula": "Ba2EuTaO6", "space_group": "R-3", "property": "lattice thermal conductivity", "of": {"temperature_K": 300}, "method": {"name": "the phonons' Boltzmann equation with three-phonon, four-phonon and isotope scattering but none by spins, and wave-like tunnelling between branches, on forces from r²SCAN", "program": "The DFT code, phono3py 4.13 and FourPhonon 1.3, with our own scripts for the force constants and the isotopes' scattering", "known_error": "In our test of r²SCAN near 300 K on 7 crystals with such strongly damped phonons, it was typically a factor of 1.4 from the measured value, and mostly too low. None of those was a metal or a magnet, or held hydrogen. Our tests used an earlier version of our scripts."}, "notes": ["The crystal is taken as perfectly ordered, and any mixing of its elements on one kind of site, as in a solid solution, would usually lower the conductivity, and greatly if their masses differ widely.", "The conductivity is a mean over directions, for the perfect lattice as it is at 0 K, whether or not that survives to this temperature.", "The force constants were fitted to the forces in 70 randomly displaced supercells, with Born charges found by perturbation theory with PBEsol+U, on the crystal as relaxed in that, with a U of 8.8 eV on Eu.", "The strongest bonds set the cubic forces' share, which says little of a loosely held atom.", "The carriers' medians are weighted by the heat that each mode carries, and that of the free path needn't be the product of the other two. These medians follow whichever modes still carry the heat, so more scattering can raise them.", "Branches are counted from the lowest at each wavevector.", "The phonons' mesh has 1,215 wavevectors, and a listed mode's share of the heat is that of all its equivalent wavevectors together. The modes nearest Γ also stand for the longer waves that the mesh misses, so their shares, and those of the lowest frequencies, depend on the mesh. The four-phonon rates are sampled at random, so the lifetime and share of a mode that is scattered mostly that way can be far off.", "Tunnelling between branches is in the conductivity, and is left out of the shares of the heat and of the medians.", "The heat capacity and the diffusivity too are the vibrations' alone.", "Wavevectors q are in the reciprocal axes of the conventional cell.", "The values leave out spin–orbit coupling.", "The remaining notes are on the crystal's structure and ground state.", "r²SCAN puts Eu's filled 4f levels too high, which narrows the gap of a compound of divalent Eu or closes it, and its volume can be 5% too small. It also binds trivalent Eu too weakly, by about 0.6 eV for each Eu atom beyond its usual error, in our test against measurement.", "Beside the open 4f shell of trivalent Ce, Eu or Yb, the gap in r²SCAN usually opens at the 4f levels, and was 4 to 8 times too narrow in our tests on five oxides.", "r²SCAN can choose the wrong magnetic order, or give one to a crystal that really has none."], "caution": "Some of these results are doubtful; see the notes after them.", "structure": {"cell": {"a": 6.053, "c": 14.617}, "sites": [["Ba", "6c", 0, 0, 0.2511], ["Eu", "3a", 0, 0, 0], ["Ta", "3b", 0, 0, 0.5], ["O", "18f", 0.0257, 0.4693, 0.2453]], "relaxed_in": "r²SCAN", "starting_structure": "a calculated one from the Materials Project"}, "values": {"conductivity_W_per_m_K": 1.5, "conductivity_by_axis_W_per_m_K": {"a": 1.4, "b": 1.4, "c": 1.6}, "isotopically_pure_conductivity_W_per_m_K": 1.5, "conductivity_in_100_nm_grains_W_per_m_K": 1.4, "conductivity_by_axis_within_one_100_nm_grain_W_per_m_K": {"a": 1.4, "b": 1.4, "c": 1.5}, "frequency_below_which_heat_is_carried_in_100_nm_grains_cm-1": {"50%": 107, "90%": 334}, "percent_of_heat_by_the_lowest_three_branches_in_100_nm_grains": 35, "lattice_thermal_diffusivity_mm2_per_s": 0.66, "isochoric_heat_capacity_MJ_per_m3_K": 2.27, "heat_carriers": {"median_free_path_nm": 2.0, "median_speed_km_per_s": 1.9, "median_lifetime_ps": 1.3, "percent_of_heat_capacity_that_carries_half_the_heat": 8.4}, "frequency_below_which_heat_is_carried_cm-1": {"50%": 105, "90%": 330}, "percent_of_heat_by_frequency_cm-1": {"0 to 50": 20, "50 to 100": 26, "100 to 150": 25, "150 to 200": 7, "200 to 250": 3, "250 to 300": 6, "300 to 350": 5, "350 to 400": 4, "over 400": 4}, "percent_of_heat_by_branch": {"1": 13, "2": 18, "3": 6, "4": 3, "5": 3, "6": 3, "7 to 30": 55}, "modes_that_carry_the_most_heat": [{"branch": 2, "at": "q = (1/9, 0, 0)", "equivalent_wavevectors": 6, "frequency_cm-1": 20, "speed_km_per_s": 2.7, "lifetime_ps": 13, "percent_of_heat": 2.3}, {"branch": 3, "at": "q = (0, 0, 1/5)", "equivalent_wavevectors": 2, "frequency_cm-1": 24, "speed_km_per_s": 5.2, "lifetime_ps": 9.5, "percent_of_heat": 1.3}, {"branch": 2, "at": "q = (0, 1/9, 1/5)", "equivalent_wavevectors": 6, "frequency_cm-1": 22, "speed_km_per_s": 2.9, "lifetime_ps": 5.2, "percent_of_heat": 0.9}, {"branch": 3, "at": "q = (1/9, 0, 0)", "equivalent_wavevectors": 6, "frequency_cm-1": 35, "speed_km_per_s": 4.5, "lifetime_ps": 1.4, "percent_of_heat": 0.7}, {"branch": 3, "at": "q = (1/9, 0, 1/5)", "equivalent_wavevectors": 6, "frequency_cm-1": 43, "speed_km_per_s": 4.9, "lifetime_ps": 1.4, "percent_of_heat": 0.7}, {"branch": 3, "at": "q = (0, 0, 2/5)", "equivalent_wavevectors": 2, "frequency_cm-1": 47, "speed_km_per_s": 5.0, "lifetime_ps": 5.6, "percent_of_heat": 0.7}, {"branch": 1, "at": "q = (0, 1/9, 1/5)", "equivalent_wavevectors": 6, "frequency_cm-1": 21, "speed_km_per_s": 2.7, "lifetime_ps": 4.5, "percent_of_heat": 0.6}, {"branch": 2, "at": "q = (1/9, 0, 1/5)", "equivalent_wavevectors": 6, "frequency_cm-1": 23, "speed_km_per_s": 2.8, "lifetime_ps": 4.1, "percent_of_heat": 0.6}], "heat_capacity_weighted_anharmonic_linewidth_percent_of_frequency": 5.1, "cubic_forces_at_classical_thermal_displacements_percent_of_harmonic": 16, "four_phonon_percent_of_heat_carrying_phonons_scattering": 28, "tunnelling_percent_of_conductivity": 27}, "ground_state": {"method": "r²SCAN", "program": "dft", "energy_above_hull_meV_per_atom": 0, "magnetic_order": "ferromagnetic", "kind_of_order_is_decided_in_this_method": false}, "notes_on_the_results": {"notes": ["The Born charges and ε∞ were averaged over the lattice's symmetry, which moved the charges by up to 2% of the largest one.", "The isotopes' scattering is by Tamura's formula, with each atom's density of modes from our own sum over 33,333 wavevectors, in place of phono3py's widths.", "The forces are those of the ferromagnetic state that was calculated, at 0 K. Its spins then have less symmetry than the crystal, so the fit averages the force constants over their domains, and misses the harmonic forces by 3.8%. Heat that the spins carry is left out, and so is their scattering of phonons. That scattering would lower the lattice's part, above all where the spins are disordered. In our test at 300 K, MnF₂, MnO and MnTe, and NiO and Fe₂O₃ with a U, came out at 0.7 to 1.4 times their measured conductivities, but Cr₂O₃ at 3.4 times.", "The conductivity would be 40% higher without four-phonon scattering, and 1% lower in the relaxation-time approximation.", "Our own correction for the longest sound waves, which phono3py's mesh samples poorly, gives 3% of the conductivity.", "The grains' walls are taken to scatter every phonon. The conductivity in grains includes 0.40 W/(m K) of tunnelling, which was calculated again with the walls' scattering added to the modes' widths. The values by axis within one grain include tunnelling.", "Tunnelling isn't calculated again for the mean values without four-phonon scattering and with one isotope of each element, but is held at 0.40 W/(m K).", "By the fitted force constants, the lowest optical mode at Γ is 39 cm⁻¹, with 92% of its kinetic energy on O; and the lowest mode of the waves that double the cell, at q = (1/2, 0, 1/2), is 61 cm⁻¹, moving the atoms mostly perpendicular to c, with 63% of its kinetic energy on Ba, 20% on Eu and 17% on O. Under 40 cm⁻¹ the fit can be off by tens of cm⁻¹, and can hide a weak instability. A mode can be low because its atoms are heavy, so these shares needn't show which atom is held most loosely.", "At 300 K its phonons are strongly damped. Heat then also shifts their frequencies, which is left out, and can change the value by a third or more.", "A separate calculation of its harmonic spectrum, by frozen waves, found no imaginary mode at its own wavevectors.", "The remaining notes are on the crystal's structure and ground state.", "The crystal's relaxation began in space group I4/m with 10 atoms in the primitive cell, and didn't keep that symmetry.", "Its Eu has a moment of about 6 μB, which marks it as trivalent, or nearly so. The real trivalent ion has no moment in its ground state, since its orbital moment, which is left out here, cancels its spin. r²SCAN also puts its one empty majority-spin 4f level at or just above the Fermi level, which closes any real gap or makes it far too narrow."]}, "run_times": {"this_property": ["Drawing of randomly displaced supercells: 2 s on 4 vCPUs (AMD EPYC).", "r²SCAN single point, 74 runs (spin-polarised): from 27 s (60 atoms, 6 k-points) to 3.3 min (100 atoms, 12 k-points) on 16 vCPUs, summing to 94 min.", "PBEsol+U single point, 4 runs (20 atoms, spin-polarised): from 19 s (24 k-points, light settings) to 28 s (32 k-points) on 4 vCPUs (AMD EPYC), summing to 96 s.", "PBEsol+U single point, 2 runs (spin-polarised): 22 s (10 atoms, 294 k-points) and 46 s (20 atoms, 140 k-points) on 16 vCPUs (AMD EPYC).", "PBEsol+U search for the lowest filling of the orbitals, 2 runs (20 atoms, 12 k-points, spin-polarised, light settings): 1.7 to 1.8 min each on 4 vCPUs (AMD EPYC).", "PBEsol+U relaxation (20 atoms, 32 k-points, spin-polarised, 6 steps): 48 s on 16 vCPUs (AMD EPYC).", "PBEsol+U single point with band energies, 2 runs (10 atoms, 294 k-points, spin-polarised): 17 s (bands at 231 k-points) and 22 s (bands at 112 k-points) on 16 vCPUs (AMD EPYC).", "PBEsol+U DFPT permittivity and Born charges with their ground state (10 atoms, 4×4×4 k-mesh, further k-points of its own for the field's response, spin-polarised): 84 s on 16 vCPUs (AMD EPYC).", "phono3py and FourPhonon, phonon Boltzmann transport with three-phonon scattering and randomly sampled four-phonon processes, after a fit of force constants to given forces (10 atoms, 1,215 three-phonon q-points): 5.9 min on 16 vCPUs (AMD EPYC).", "Together these used 28 vCPU-hours."]}}